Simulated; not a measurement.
{"formula": "CoZn6", "space_group": "Cmmm", "property": "magnetic moments under pressure", "method": {"name": "r²SCAN, from cells of slightly less and more volume with the shape and atoms relaxed, at 0 K", "program": "dft", "known_error": "In our tests of r²SCAN on three strongly magnetic metals, the net moment's fall with pressure was within 12% of the measured one in two of them, but three times too small in YFe₂, and in 29 crystals whose d ln m/d ln V was 1 or more, another meta-GGA found no magnetic order in half, and typically differed by a factor of two in the rest."}, "notes": ["The remaining notes are on the crystal's structure and ground state.", "r²SCAN puts the magnetic metals Cr, Fe and Co too low in energy beside many of their compounds, so one that has been made can seem unstable, most of all where that element is among its competing phases.", "r²SCAN can give a metal moments that are too large, or that the real one lacks, and can choose the wrong order."], "caution": "The crystal's structure or ground state is in some doubt; see the notes after the results.", "values": {"log_moment_slope_with_log_volume": 2.44, "hydrostatic_bulk_modulus_GPa": 97.7}, "structure": {"cell": {"a": 6.53, "b": 7.693, "c": 3.938}, "sites": [["Co", "2a", 0, 0, 0], ["Zn", "4e", 0.25, 0.25, 0], ["Zn", "4h", 0.3049, 0, 0.5], ["Zn", "4j", 0, 0.2039, 0.5]], "relaxed_in": "r²SCAN", "starting_structure": "a calculated one from the Alexandria database"}, "ground_state": {"method": "r²SCAN", "program": "dft", "energy_above_hull_meV_per_atom": 53, "magnetic_order": "antiferromagnetic"}, "notes_on_the_results": {"notes": ["With 2% less and more volume (steps of 0.02 in ln V), and the shape and atoms relaxed, in the same magnetic order, the pressure changes by +2.05 and −1.85 GPa, which is a bulk modulus of 97.7 GPa. Each 1% of volume changes a by 0.37%, b by 0.18% and c by 0.45%.", "The integral of the spin density's size, which is 0.22 μB per atom, changes by −5.10% when squeezed and by +4.66% when stretched, so d ln m/d ln V is 2.44.", "The remaining notes are on the crystal's structure and ground state.", "The crystal's relaxation moved far from the starting structure.", "The crystal's relaxation began in space group Cmcm with 14 atoms in the primitive cell, and ended within 0.03 Å of the higher symmetry of space group Cmmm."]}, "run_times": {"this_property": ["r²SCAN relaxation in a fixed cell, 9 runs (28 atoms, 240 k-points, spin-polarised): from 53 s (1 step) to 2.5 min (4 steps) on 16 vCPUs (AMD EPYC), summing to 17 min."]}}